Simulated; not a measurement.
{"property": "migration barrier of a dopant or an impurity", "host": "Ga2O3", "host_structure": "β-phase", "guest": "Co", "defect": "interstitial Co", "charge": 3, "unpaired_electrons": 0, "choice_of_charge": "A rough first look in r²SCAN tried the charges +3, +2, +1 and 0. This one was taken as the lowest of those over part of the gap. It needn't be the stable one at a given Fermi level.", "definition": "The highest point of the lowest path that was found on which the guest can travel without end in at least one direction, counted from the defect's lowest form (a form is a relaxed local minimum), at a fixed charge and spin. As for diffusion in equilibrium, the path needn't pass through that form, though a guest that starts there has to get out of it first. The guest may take a host atom's site while that atom stays beside it (within 3.3 Å for the lowest form, unless the path has a lower one, and about 4.5 Å on the way, or 0.3 Å more in the larger cell). It leaves out the energy to form the defect, and any trapping at others.", "method": "Plane-wave PAW DFT in our DFT code, on the host's r²SCAN lattice, with the supercell fixed and all atoms free. Forms were relaxed from many starts and joined by climbing-image elastic bands, in r²SCAN at 420 eV, in 90 sites with one mean-value k-point. The search then went on from its low forms and hops in 240 sites with one mean-value k-point. In all it took 502 relaxations and 469 bands in r²SCAN. r²SCAN's barrier is from single points on the deciding structures, at 520 eV with 2×2×2 k-points. HSE06's adds to each of those the change from r²SCAN to HSE06 in the 90-site cell, where both relaxed the forms and the bands. HSE06 had no search of its own. The barrier has no spin polarisation. Single points at 420 eV, with the searches' k-points, then tested the lowest form and the highest saddle against r²SCAN's triplet and, if that lay under 2.5 eV above, against a start with opposite spins. Warnings about magnetism can come from those. A charged cell has a uniform background, and no correction, which would nearly cancel in a barrier. There is no zero-point, thermal, spin–orbit or added dispersion term.", "known_errors": "Against measured barriers of interstitials, r²SCAN missed 13 in covalent semiconductors, mostly silicon, by 0.11 eV on average (at worst 0.75 too low); 5 of H, Li and He in TiO₂, SnO₂ and In₂O₃ by 0.42 eV on average (at worst 1.15 too low); and 10 loosely measured ones, most in nitrides, by 0.43 eV on average (at worst 1.15 too low). HSE06 did about as well. None was of a halogen or in HfO₂, ZrO₂ or Al₂O₃, and a measured barrier can include trapping or be along a harder direction. The search can miss a lower form or path. A second one, with other random starts and twice the effort, moved 3 of 97 barriers by over 0.1 eV. VASP, on the same structures, came within 0.02 eV of 18 r²SCAN barriers of closed-shell defects in hosts with a gap, on average, and 0.11 at worst.", "doubts": ["Some of these results are doubtful; see the notes after them."], "migration_barrier_eV": {"r2SCAN": 1.86, "HSE06": 1.86}, "r2SCAN_barrier_is_for_travel": "along [0 1 0]", "directions": {"about": "These are r²SCAN's as relaxed, and those by extent count from form A. Directions and planes are in the conventional cell, and stand for their equivalents, which together may span more dimensions than one path does. All but the lowest had a lighter search, and so are upper bounds.", "r2SCAN_barriers_by_extent_of_travel_eV": {"along [0 1 0]": 1.86, "within the (1 0 0) plane": 2.58, "in all three dimensions": 2.98}}, "path": {"about": "Structures and energies here are r²SCAN's as relaxed, before the final single points, and energies count from form A. A letter stands for all of a form's copies by symmetry, and a hop may be taken either way. Up to five of the lowest forms are listed, with those on the path. Other atoms than those named may lie well off their sites.", "forms": {"A": {"r2SCAN_energy_eV": 0.0, "is": "Co between the sites. Nearest to the guest are 6 O at 1.86 to 2.03 Å."}, "B": {"r2SCAN_energy_eV": 0.1, "is": "Co between the sites. Nearest to the guest are 6 O at 1.82 to 1.96 Å."}, "C": {"r2SCAN_energy_eV": 0.11, "is": "Co between the sites. Nearest to the guest are 6 O at 1.86 to 2.00 Å."}, "D": {"r2SCAN_energy_eV": 0.12, "is": "Co between the sites. Nearest to the guest are 6 O at 1.87 to 2.01 Å."}, "E": {"r2SCAN_energy_eV": 0.2, "is": "Co between the sites. Nearest to the guest are 6 O at 1.87 to 1.96 Å."}, "F": {"r2SCAN_energy_eV": 1.05, "is": "Co between the sites. Nearest to the guest are 6 O at 1.85 to 2.03 Å."}, "G": {"r2SCAN_energy_eV": 1.26, "is": "Co between the sites, with a displaced Ga atom 2.4 Å from it. Nearest to the guest are 6 O at 1.80 to 2.05 Å."}}, "hops": [{"hop": 1, "between": ["F", "G"], "largest_moves": "Co by 1.4 Å and Ga by 1.3 Å", "r2SCAN_energies_along_it_eV": [1.05, 1.59, 1.86, 1.76, 1.56, 1.47, 1.32, 1.26], "is_the_highest": true}], "a_sequence_of_hops_that_repeats": [1, 1], "at_the_highest_saddle": "Nearest to the guest are 4 O at 1.82 to 1.86 Å.", "r2SCAN_top_of_the_lowest_path_found_that_passes_through_A_as_relaxed_eV": 2.17}, "other_spins_with_energies_over_this_lowest_form": [{"unpaired_electrons": 4, "lowest_form_eV": {"r2SCAN_in_the_smaller_cell": 0.37}, "top_of_its_path_eV": {"r2SCAN_in_the_smaller_cell": 1.05}}, {"unpaired_electrons": 2, "lowest_form_eV": {"r2SCAN": 0.45, "HSE06": 0.28}, "top_of_its_path_eV": {"r2SCAN": 0.83, "HSE06": 0.78}}], "r2SCAN_as_relaxed_by_sites_in_the_supercell_eV": {"90": 2.17, "240": 1.86, "90, for the larger cell's form and saddle": 2.17}, "structures": {"about": "The cells are the host's r²SCAN ones. The atoms are those within 4.5 Å of the guest, in Å from it, as r²SCAN relaxed them. The saddle needn't lie beside the lowest form.", "space_group": "C2/m (12)", "conventional_cell_ang": [[12.255, 0.0, 0.0], [0.0, 3.039, 0.0], [-1.386, 0.0, 5.64]], "supercell_ang": [[13.641, 0.0, -5.64], [-2.772, 9.117, 11.281], [-2.772, -9.117, 11.281]], "lowest_form": ["Co 0.00 0.00 0.00", "O -0.28 -1.37 1.23", "O -1.69 0.00 -0.79", "O -0.28 1.37 1.23", "O 1.84 0.00 0.46", "O 0.51 1.35 -1.42", "O 0.51 -1.35 -1.42", "Ga 1.86 0.00 -1.41", "Ga 1.61 -1.57 1.74", "Ga 1.61 1.57 1.74", "Ga -2.82 0.00 0.59", "Ga -1.42 1.57 -2.08", "Ga -1.42 -1.57 -2.08", "Ga -1.26 -2.93 0.99", "Ga -1.26 2.93 0.99", "O 1.47 0.00 3.04", "O -1.72 2.97 -0.80", "O -1.72 -2.97 -0.80", "O -1.24 0.00 -3.34", "Ga 1.49 3.01 -1.27", "Ga 1.49 -3.01 -1.27", "O 1.97 -3.02 0.49", "O 1.97 3.02 0.49", "O -2.84 0.00 2.39", "O 2.97 0.00 -2.76", "Ga 0.09 0.00 4.30", "O -4.09 -1.41 0.40", "O -4.09 1.41 0.40", "O -0.89 1.53 3.99", "O -0.89 -1.53 3.99", "O 3.50 -1.51 2.30", "O 3.50 1.51 2.30", "O -3.32 1.49 -2.63", "O -3.32 -1.49 -2.63"], "highest_saddle": ["Co 0.00 0.00 0.00", "O 1.44 -1.07 -0.24", "O -1.44 0.62 0.94", "O 1.03 1.54 -0.07", "O -0.17 0.28 -1.83", "Ga 1.81 0.49 -1.67", "Ga 1.89 -1.07 1.63", "Ga -2.64 0.54 -0.44", "O -1.15 -2.36 0.91", "O 0.36 -0.89 2.68", "Ga -1.62 -1.02 2.26", "Ga 1.72 1.95 1.62", "Ga -1.66 -2.54 -0.85", "O -2.72 -1.09 -1.20", "O -0.27 -2.55 -2.09", "O 2.79 0.49 1.87", "Ga 1.65 -2.62 -1.48", "Ga -1.58 2.13 2.24", "O 0.33 2.01 2.83", "O 1.82 -1.06 -2.85", "Ga -0.15 -1.05 -3.45", "O -2.71 2.14 -1.21", "O 3.57 0.51 -1.07", "O -1.18 3.55 0.99", "O 1.77 2.05 -2.81", "O -1.72 0.52 3.53", "Ga -1.61 3.54 -0.79", "O -3.47 -0.98 1.75", "O -0.26 3.48 -2.09", "Ga -0.16 2.11 -3.54", "O 2.76 -2.61 1.82", "O 1.25 -4.06 -0.27", "Ga 0.21 0.54 4.23", "Ga 1.62 3.67 -1.58", "O -3.47 2.05 1.78", "O -2.05 -1.01 -3.81", "O 3.53 -2.55 -1.09"]}, "notes_on_the_results": {"doubts": ["r²SCAN's barrier changed by -0.31 eV from the smaller supercell to the larger, so it may not be converged in the cell's size.", "At the highest saddle the closed shell isn't the lowest electronic state. With opposite spins free to part, and no net moment, a single point is lower in r²SCAN by 0.19 eV; in HSE06, on r²SCAN's structure in the smaller cell, by 0.18 eV; in HSE06, at its own highest saddle in the smaller cell, by 0.16 eV. In r²SCAN a state with two unpaired electrons is 0.20 eV lower than the closed shell. The barrier as calculated is the closed shell's, and so may be too high.", "If the spin changes on the way, to 4 unpaired electrons, the barrier in r²SCAN in the smaller cell could be as low as 1.05 eV. The crossing between the spins wasn't calculated.", "In r²SCAN, in the smaller cell, this record's own spin lies at only 0.96 eV at the highest saddle of the path with 4 unpaired electrons. So the search may have missed a lower path that needs no change of spin, though that path wasn't followed in this spin, and could be higher elsewhere.", "If the spin changes on the way, to 2 unpaired electrons, the barrier in r²SCAN could be as low as 0.83 eV. The crossing between the spins wasn't calculated.", "If the spin changes on the way, to 2 unpaired electrons, the barrier in HSE06 could be as low as 0.78 eV. The crossing between the spins wasn't calculated.", "In r²SCAN, in the smaller cell, this record's own spin lies at only 0.80 eV at the highest saddle of the path with 2 unpaired electrons. So the search may have missed a lower path that needs no change of spin, though that path wasn't followed in this spin, and could be higher elsewhere."]}, "warnings_in_any_run_including_those_set_aside": {"cutoff_below_recommended": "The cutoff of 420 eV is below the recommended 500 eV.", "changed_orbitals": "An atom's p, d or f electrons moved to other orbitals or atoms between two SCF runs.", "neb_electronic_states": "The barrier may be based on energies from two different electronic states.", "barrier_in_doubt": "The barrier may be inaccurate.", "neb_end_point": "The first end point is at least 0.099 eV higher than another geometry on the same side of the energy maximum, so the barrier from this end point is underestimated.", "changed_spin": "The magnetic moment of an atom or the cell changed by 1.4 Bohr magnetons between two SCF runs.", "lost_moment": "An atom or the cell lost its initial magnetic moment."}, "run_times": ["a first look at one charge, with several r²SCAN relaxations side by side, in our DFT code (91 atoms): 802 s on 16 vCPUs (AMD EPYC).", "a stretch of the search, which is many r²SCAN relaxations and elastic bands, in our DFT code, 18 runs (91 to 241 atoms): 1,152 to 7,706 s each on 16 vCPUs (AMD EPYC).", "r²SCAN single point, in our DFT code, 12 runs (91 atoms): 12 to 41 s each on 16 vCPUs (AMD EPYC).", "r²SCAN single point, at the higher cutoff and on the finer mesh, in our DFT code, 13 runs (241 atoms): 249 to 1,038 s each on 16 vCPUs (AMD EPYC).", "relaxations in r²SCAN and then in HSE06, in our DFT code, 5 runs (91 atoms): 96 to 381 s each on 16 vCPUs (AMD EPYC).", "elastic bands in r²SCAN and then in HSE06, with their ends' relaxations, in our DFT code, 8 runs (91 atoms): 633 to 2,682 s each on 16 vCPUs (AMD EPYC).", "HSE06 single point, in our DFT code, 2 runs (91 atoms): 68 to 216 s each on 16 vCPUs (AMD EPYC).", "r²SCAN single points that test a closed shell against spin-polarised states, in our DFT code (241 atoms): 814 s on 16 vCPUs (AMD EPYC).", "r²SCAN and HSE06 single points that test a closed shell against spin-polarised states, in our DFT code, 2 runs (91 atoms): 591 to 635 s each on 16 vCPUs (AMD EPYC).", "a stretch of the search, which is many r²SCAN relaxations and elastic bands, in our DFT code, 4 runs (241 atoms): 6,126 to 7,756 s each on 32 vCPUs (AMD EPYC)."]}